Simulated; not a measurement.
{"series": "Al adatoms on monolayer h-BN, under strain", "what_changes": "the biaxial strain", "about": "These values are gathered from the members' own records, and the series may have further members that aren't given here. A pair of members is compared in the methods that have both. The methods disagree on it if two put it in opposite orders, each by more than any stated margin, and it's otherwise too close to tell if one is within that margin. Signs are counted likewise. A percentage is null where the mean size is within the margin. Agreement between methods doesn't show that they're right.", "quantities": [{"quantity": "barrier for hopping, in the easiest direction, in eV", "methods_and_checks": ["Plane-wave PAW in the DFT code. Sites and paths were searched on a learned potential that was corrected to each member's first method, and were converged in every semilocal one, while any hybrid's values are single points. A barrier for hopping is the highest saddle on the lowest route that was found from the adatom's lowest site to a copy of it, less that site's energy. On flat faces, mostly of metals, r²SCAN+rVV10's barriers have a median error of 26% against 87 measurements, which misses our mark of 20%. Only 9 of them weren't on metals."], "members": [{"member": "no strain", "r²SCAN+rVV10": 0.028, "rev-vdW-DF2": 0.031, "PBEsol": 0.053, "HSE06": 0.02}, {"member": "1.5% of biaxial tension", "r²SCAN+rVV10": 0.042, "rev-vdW-DF2": 0.045, "PBEsol": 0.068, "HSE06": 0.015}, {"member": "3% of biaxial tension", "r²SCAN+rVV10": 0.074, "rev-vdW-DF2": 0.062, "PBEsol": 0.075, "HSE06": 0.029}], "agreement": {"margin": 0.02, "all methods": {"on_each_member's_sign": {"agree": 1, "disagree": 0, "too_close_to_tell": 2}, "on_each_pair's_order": {"agree": 0, "disagree": 0, "too_close_to_tell": 3}}, "rev-vdW-DF2 against r²SCAN+rVV10": {"on_each_member's_sign": {"agree": 3, "disagree": 0}, "on_each_pair's_order": {"agree": 1, "disagree": 0, "too_close_to_tell": 2}, "mean_difference": -0.002, "mean_absolute_difference_as_percent_of_the_mean_size": 12.5, "mean_absolute_difference_in_changes_between_members_as_percent_of_their_mean_size": 32.6}, "PBEsol against r²SCAN+rVV10": {"on_each_member's_sign": {"agree": 3, "disagree": 0}, "on_each_pair's_order": {"agree": 1, "disagree": 0, "too_close_to_tell": 2}, "mean_difference": 0.0173, "mean_absolute_difference_as_percent_of_the_mean_size": 36.1, "mean_absolute_difference_in_changes_between_members_as_percent_of_their_mean_size": 54.3}, "HSE06 against r²SCAN+rVV10": {"on_each_member's_sign": {"agree": 1, "disagree": 0, "too_close_to_tell": 2}, "on_each_pair's_order": {"agree": 0, "disagree": 0, "too_close_to_tell": 3}, "mean_difference": -0.0267, "mean_absolute_difference_as_percent_of_the_mean_size": 55.6, "mean_absolute_difference_in_changes_between_members_as_percent_of_their_mean_size": 80.4}}}, {"quantity": "adsorption energy, in eV", "methods_and_checks": ["Plane-wave PAW in the DFT code. Sites and paths were searched on a learned potential that was corrected to each member's first method, and were converged in every semilocal one, while any hybrid's values are single points. An adsorption energy is from the clean slab and the free atom, and is negative where the atom binds. Against 26 measured adsorption energies of metal atoms, nearly all on metals, r²SCAN+rVV10's median error is 26% (0.53 eV; always guessing the measured median gives 15%), and it binds too strongly in 21. That misses our mark of 10%."], "members": [{"member": "no strain", "r²SCAN+rVV10": -0.297, "rev-vdW-DF2": -0.323, "PBEsol": -0.358, "HSE06+D3(BJ)": -0.429}, {"member": "1.5% of biaxial tension", "r²SCAN+rVV10": -0.315, "rev-vdW-DF2": -0.347, "PBEsol": -0.408, "HSE06+D3(BJ)": -0.425}, {"member": "3% of biaxial tension", "r²SCAN+rVV10": -0.356, "rev-vdW-DF2": -0.386, "PBEsol": -0.474, "HSE06+D3(BJ)": -0.44}], "agreement": {"margin": 0.02, "all methods": {"on_each_member's_sign": {"agree": 3, "disagree": 0}, "on_each_pair's_order": {"agree": 0, "disagree": 0, "too_close_to_tell": 3}}, "rev-vdW-DF2 against r²SCAN+rVV10": {"on_each_member's_sign": {"agree": 3, "disagree": 0}, "on_each_pair's_order": {"agree": 2, "disagree": 0, "too_close_to_tell": 1}, "mean_difference": -0.0293, "mean_absolute_difference_as_percent_of_the_mean_size": 9.1, "mean_absolute_difference_in_changes_between_members_as_percent_of_their_mean_size": 10.2}, "PBEsol against r²SCAN+rVV10": {"on_each_member's_sign": {"agree": 3, "disagree": 0}, "on_each_pair's_order": {"agree": 2, "disagree": 0, "too_close_to_tell": 1}, "mean_difference": -0.0907, "mean_absolute_difference_as_percent_of_the_mean_size": 28.1, "mean_absolute_difference_in_changes_between_members_as_percent_of_their_mean_size": 96.6}, "HSE06+D3(BJ) against r²SCAN+rVV10": {"on_each_member's_sign": {"agree": 3, "disagree": 0}, "on_each_pair's_order": {"agree": 0, "disagree": 0, "too_close_to_tell": 3}, "mean_difference": -0.109, "mean_absolute_difference_as_percent_of_the_mean_size": 33.7, "mean_absolute_difference_in_changes_between_members_as_percent_of_their_mean_size": 81.4}}}]}